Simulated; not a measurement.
{"title": "Selective deposition: Ru(tmm)(CO)₃ [tricarbonyl(trimethylenemethane)ruthenium] on a layer of the inhibitor NMe₃ [trimethylamine] on bare Ru(0001)", "layer": {"each_molecule_binds_by": "NMe₃ → C₃H₈N* + ½ H₂", "molecules_in_the_full_cell": 5, "molecules_per_nm2": 3.2, "note": "The layer is taken as given here, whether or not it would form and last at a process's temperature."}, "notation": "A star marks what is bound to the surface, and an inhibitor's group is written as its formula in square brackets.", "series": [{"series": "Selective deposition: Ru(tmm)(CO)₃ [tricarbonyl(trimethylenemethane)ruthenium] on a layer of NMe₃ [trimethylamine] on each surface", "what_changes": "the surface"}, {"series": "Selective deposition: each precursor on a layer of NMe₃ [trimethylamine] on bare Ru(0001)", "what_changes": "the precursor"}, {"series": "Selective deposition: Ru(tmm)(CO)₃ [tricarbonyl(trimethylenemethane)ruthenium] on a layer of each inhibitor on bare Ru(0001)", "what_changes": "the inhibitor"}], "method": {"slab": "The slab was cut from the bulk crystal, with 4 atomic layers. The lowest 2 are held at the bulk's places. Its pattern was then repeated in a wider cell. Learned potentials proposed the layer's packing. For this record DFT relaxed all but the 50 held atoms of the slab's 160 (Ru₁₀₀C₁₅H₄₀N₅), in a periodic cell of 13.49 by 13.49 Å at 120° (1.57 nm²) that is 27.5 Å high. Those atoms and that height are the full layer's.", "dft": "Plane-wave PAW DFT, with a cutoff of 540 eV (around which the plane waves fade out), a 2×2 mesh of k-points shifted from Γ by 0.5 and 0.5 of a step, Gaussian smearing of 0.2 eV and a dipole correction. Each gas is one molecule in a box, at the same cutoff. Structures were converged on r²SCAN+rVV10's own forces, to 0.05 eV/Å, or at worst 0.1, unless a doubt says otherwise, by our optimiser, in which a learned potential only chooses the next point. Each energy is then a single point with a search for lower electronic states, magnetic ones included. The values in optB88-vdW and rev-vdW-DF2 are such single points on r²SCAN+rVV10's structures, and not those methods' own minima or saddles.", "search": "The structures were proposed by the potential PET-MAD (PET-MAD-S 1.6, learned from r²SCAN without spin), with D3(BJ) added. For binding, the whole precursor was dropped on the layer from up to 32 starts, and the lowest were briefly annealed with the layer. A reaction's own start counts as bound too, unless the potential's way in to it has a hump that would hinder it. A lower start behind such a hump is noted, or listed as a reaction if it binds by over 1.8 eV. Each search's energies count from the lowest, in DFT, of a few forms of the layer alone, among them any lower one that it had itself made. These reactions were searched, unless a note says otherwise: up to three sorts with the face itself, at the roomiest places that the layer leaves, and the likeliest of a few sorts of attack on the inhibitor. For each, the precursor was lowered into the layer from up to 32 starts, held with its bonds half made, and annealed. The lowest structures were climbed to saddles, or scanned along those bonds. Where the top was low, the precursor was also drawn back out by stages, to look for a higher point on its way in. DFT then converged the best path's top and its products, but didn't follow the path between them. A saddle has a negative curvature in DFT along the reacting bonds, and may have soft unstable motions besides. Where none was reached, the top is a structure that springs held, without the springs' energy, which can lie above or below the true saddle. Where the way in has a top too, the values are for the one whose free energy at 500 K is estimated to be higher, and each rate takes whichever is higher by its own method and temperature. A second learned potential also annealed some of the best structures, and its structure is used where DFT found that clearly lower. A lower pose or path, or another reaction altogether, may exist.", "states": "All of these are r²SCAN+rVV10's, unless a key names another method. An atom's number is its place in the cell, and a bonded neighbour is any atom within about 1.3 times the sum of the covalent radii, which at a saddle can be a mere contact. Energies count from the surface before the step, with any arriving gas far away. The dipole is the whole cell's, and is positive where its positive end is on top. The room above a site is the mean distance to the inhibitors' nearest heavy atom from points 1.5, 3 and 4.5 Å above it, each counted up to 6 Å. Positions are those of the precursor and the atoms that hold it, with the vacuum along +z.", "rates": "Rates are by transition-state theory, from each named method's energies on r²SCAN+rVV10's structures, with a value for each temperature. The spread is the range of the methods' logarithms. rev-vdW-DF2 and optB88-vdW are close kin, so their agreement shows little. Gases are ideal, with their translation, rigid rotation, symmetry number and spin. Estimated vibrations come from a rule of ours, which turns a gas's rigid motions into soft vibrations and is fitted to calculated ones, so their prefactors are only typical ones. On 919 calculated states, most of them outside that fit, it misses the free energy's thermal part by 12% on average (about 13-fold in a rate at 280 °C), and by far more with bulky ligands, so it's shifted to match a like calculated state where there is one. For a bulky precursor that is bonded or reacting on an insulator's layer, that shift instead comes from fits of ours to how tightly its structure is held, made on about 4,000 calculated states. With each face left out in turn, they miss those states' thermal part by 5% on average (about threefold in a rate at 250 °C). They're less sure in the most crowded states, and at a top that is no saddle. On a conductor's layer the same fits are used, and are less sure, since they were made on insulators. They're corrected there by half of their mean miss on the clean face, for that precursor or else for others. Every site is taken to cover 0.2 nm², to match the calculated one, to ignore its neighbours and to trap each molecule that strikes it while it's empty. Desorption follows from that by detailed balance. “At once” marks a constant over kT/h, about 10¹³ s⁻¹, where this theory fails and no spread is given. A reaction's rate is how fast an unreacted site is converted for good, if that were its only reaction. A product can fall back until its by-product leaves, or until a further step uses it up, which is assumed to take a second. Only the time that a site spends unreacted is counted, so a rate can exceed that step's. An H atom that splits off an arriving molecule on a metal is assumed not to return. The rate includes the wait for a molecule, so it can't exceed the collisions, and methods that all reach that limit may still differ on the barrier. Tunnelling, other conformers and a weakly bound molecule's free gliding are left out, so the spread isn't the whole error. These are single steps on an ideal face, and not rates of growth."}, "known_errors": ["A second check judged r²SCAN+rVV10's mean errors by pass marks that we fixed beforehand. Its measurements are mostly of small molecules, and its desorptions mostly of weakly bound ones, near 200 K. The 55 free-energy barriers to desorption from metals were 22% off, mostly too high, which passes, but is no better than guessing one value for all (rev-vdW-DF2 was 30% off, mostly too low, and misses). Without Au and Ag r²SCAN+rVV10's error is 32%, which would miss. The 31 on bare oxides and graphite were 18% off, which passes (rev-vdW-DF2 was 29% off, and misses). The 20 prefactors of desorption were 1.5 decades off, mostly too high, which only just passes, but is no better than guessing one value for all. The 16 free-energy barriers to a first reaction on metals were 26% off, mostly too low, which misses (rev-vdW-DF2 was 26% off, mostly too low, and misses). The 14 free-energy barriers to a layer's decomposition on metals were 51% off, mostly too high, which misses, and is no better than guessing one value for all (rev-vdW-DF2 was 50% off, and misses). The worst was four times too high, in a perfect layer that left its fragments no free site, and 3 more layers gave no value. The 10 chances that a precursor reacts at a collision were 4.2 decades off, too high in 8, which misses, and is no better than guessing one value for all (rev-vdW-DF2 was 4.0 decades off, too high in 8, and misses). About half of those references are our estimates from the dose that saturates a face, whereas the calculation is for its best site. The 12 chances that H₂ or CH₄ reacts at a collision with a metal were 1.6 decades off, too high in 12, which passes (rev-vdW-DF2 was 1.0 decades off, too high in 10, and passes). The 43 full layers' densities were 27% off, which misses. On metals the outcome was right for 42 of 43 molecules that react on heating, and 18 of 27 that leave whole, which misses. Another 5 of its slowest cases hadn't ended. No rate was checked for a precursor of Mo, Ru or Hf, on a native oxide, or for any precursor on a layer.", "The layer is one packing in a small periodic cell, on an ideal slab, and a missing molecule repeats in every cell. A real layer has a range of gaps, and boundaries and dirt, and can spread aside to make room. A co-reactant can also change it, as by hydrolysing a silane's remaining ligands. So these numbers don't say whether a real film grows. No barrier in a layer has been checked against a measurement.", "Forty cases on layers were searched again, from another seed and with twice the effort. In r²SCAN+rVV10, 76 bound states moved by 0.06 eV on average (5% of the binding), and three were lower by 0.2 to 0.9 eV. 126 reactions' tops moved by 0.15 eV (13% of their mean distance from the gas's level): 12 were lower by 0.2 to 1.3 eV, and 14 higher by 0.2 to 1.0. Both searches share their potentials and their rules for sites, and can miss the same path.", "Outside the rates, energies are electronic ones, extrapolated to no smearing, with no zero-point, thermal or entropy terms and no spin–orbit coupling. They hold for this slab and coverage, and the slab's size wasn't varied for this case.", "These are calculated steps on ideal slabs, and no forecast of whether or where a film grows, even where the methods agree. A rule that we built on such steps called 22 of 50 published cases of selective deposition rightly (44%), where always saying “no selectivity” gets 25."], "on_the_full_layer": {"the_layer_alone": {"room_above_the_roomiest_site_Å": 2.8, "work_function_eV": 2.68, "dipole_e_Å": 2.15}, "binding": {"doubts": ["Some of these results are doubtful; see the notes after them."], "value": {"quantity": "adsorption energy of the whole precursor, which is negative where it binds", "eV": {"r²SCAN+rVV10": -0.69, "optB88-vdW": -0.79, "rev-vdW-DF2": -0.58}, "agreement": "The slab's 3 methods with dispersion agree on the sign, and span 0.21 eV, or 30% of r²SCAN+rVV10's value."}, "held_by": "no bond or hydrogen bond, going by distances", "shortest_distances_Å": {"its H to an inhibitor's H": 2.24}, "height_of_its_Ru_above_the_undisturbed_layer's_highest_heavy_atom_Å": 2.9, "bader_charge_of_the_bound_molecule_e": -0.04, "notes_on_the_results": {"doubts": ["The whole precursor also has a lower state between the inhibitors. In r²SCAN+rVV10 it lies at -1.79 eV from the gas, and a held structure on that way in at +0.64. The rates don't wait in it, and so may be too high where it's cool."]}}, "reactions": [{"sort": "scission of its Ru–CO bond", "equation": "Ru(tmm)(CO)₃ → Ru(tmm)(CO)₂* + CO*"}, {"sort": "scission of one of its C–H bonds", "equation": "Ru(tmm)(CO)₃ → C₇H₅O₃Ru* + H*, by C–H scission", "outcome": "DFT converged a saddle, which in the learned potential leads from the whole precursor to the products. On the way in between the inhibitors, the potential found no hump that lay above both its own top of the reaction and a level 1.1 eV under the gas.", "values": [{"quantity": "energy of the saddle, from the layer and the gas apart", "eV": {"r²SCAN+rVV10": 0.52, "optB88-vdW": 0.81, "rev-vdW-DF2": 0.82}, "agreement": "The slab's 3 methods with dispersion agree on the sign, and span 0.30 eV, or 58% of r²SCAN+rVV10's value."}, {"quantity": "barrier, from the bound precursor to the saddle", "eV": {"r²SCAN+rVV10": 1.22, "optB88-vdW": 1.6, "rev-vdW-DF2": 1.39}, "agreement": "The slab's 3 methods with dispersion span 0.38 eV, or 31% of r²SCAN+rVV10's value."}, {"quantity": "that top less the same reaction's on the clean face, each from its own reactants apart, in its own cell and at its own best site, which needn't be the same one", "eV": {"r²SCAN+rVV10": 4.43, "optB88-vdW": 3.71, "rev-vdW-DF2": 4.09}, "agreement": "The slab's 3 methods with dispersion agree on the sign, and span 0.72 eV, or 16% of r²SCAN+rVV10's value."}, {"quantity": "reaction energy with all the products on the surface, from the layer and the gas apart", "eV": {"r²SCAN+rVV10": 0.01, "optB88-vdW": 0.35, "rev-vdW-DF2": 0.35}, "agreement": "The slab's 3 methods with dispersion agree on the sign, and span 0.34 eV."}], "states": [{"state": "the reaction's top", "energy_eV": 0.52, "lengths_Å": {"C162–H167": 1.53, "H167–Ru92": 1.64, "C162–Ru92": 2.09}, "height_of_its_Ru_above_the_undisturbed_layer's_highest_heavy_atom_Å": 1.7, "bonded_neighbours_Å": {"Ru92": "H167 1.64, C162 2.09, 9 Ru at 2.64 to 2.77", "C162": "H166 1.20, C163 1.48, Ru92 2.09, Ru88 2.26, Ru87 2.27", "H167": "Ru92 1.64"}, "bader_charges_e": {"Ru92": 0.11, "C162": -0.36, "H167": -0.04}, "work_function_eV": 4.07, "dipole_e_Å": 0.93}, {"state": "the products on the surface", "energy_eV": 0.01, "lengths_Å": {"C162–H167": 2.61, "H167–Ru92": 1.79, "C162–Ru92": 2.06}, "height_of_its_Ru_above_the_undisturbed_layer's_highest_heavy_atom_Å": 1.7, "bonded_neighbours_Å": {"H167": "Ru92 1.79, Ru96 1.86, Ru91 1.88"}, "bader_charges_e": {"Ru92": 0.2, "C162": -0.41, "H167": -0.23}, "work_function_eV": 4.03, "dipole_e_Å": 0.97}], "positions_Å": {"the reaction's top": "Ru87 6.74 5.44 12.31; Ru88 4.06 5.48 12.42; Ru92 5.38 7.79 12.41; Ru161 5.76 7.04 17.27; C162 5.47 6.37 13.95; C163 5.05 6.17 15.36; C164 3.97 6.83 16.05; C165 5.59 5.12 16.20; H166 6.57 5.91 14.03; H167 5.76 7.88 14.01; H168 3.24 6.20 16.54; H169 3.56 7.73 15.61; H170 4.88 4.49 16.72; H171 6.46 4.57 15.84; C172 5.43 8.82 17.82; O173 5.18 9.87 18.24; C174 7.62 7.29 17.65; O175 8.70 7.56 17.94; C176 5.13 6.21 18.85; O177 4.76 5.68 19.80"}}], "not_searched": ["No attack on the inhibitor was searched, since none of the usual sorts suits it and this precursor."], "rates": {"celsius": [150, 250, 350], "gas_pressure_Pa": 10, "log10_collisions_with_a_site_per_second": [4.2, 4.2, 4.1], "the_whole_molecule": {"vibrations": "estimated", "entropy_of_adsorption_J_per_mol_K_at_250_C_and_1_bar": -184, "desorption": {"log10_prefactor_per_second_at_250_C": 17.6, "arrhenius_activation_energy_eV_at_250_C": {"r²SCAN+rVV10": 0.58, "optB88-vdW": 0.68}, "log10_rate_constant_per_second": {"r²SCAN+rVV10": [10.6, 12.0, 12.9], "rev-vdW-DF2": [12.0, "at once", "at once"], "optB88-vdW": [9.4, 11.0, 12.0], "spread": [2.6, null, null]}}, "log10_share_of_sites_taken_if_it_did_not_react": {"r²SCAN+rVV10": [-6.4, -7.8, -8.7], "rev-vdW-DF2": [-7.8, -8.9, -9.7], "optB88-vdW": [-5.2, -6.8, -7.9], "spread": [2.6, 2.1, 1.8]}}, "reactions": [{"equation": "Ru(tmm)(CO)₃ → Ru(tmm)(CO)₂* + CO*"}, {"equation": "Ru(tmm)(CO)₃ → C₇H₅O₃Ru* + H*, by C–H scission", "vibrations": "estimated", "over_its_transition_state_from_the_bound_molecule": {"log10_prefactor_per_second_at_250_C": 11.6, "arrhenius_activation_energy_eV_at_250_C": {"r²SCAN+rVV10": 0.98, "rev-vdW-DF2": 1.16, "optB88-vdW": 1.37}, "log10_rate_constant_per_second": {"r²SCAN+rVV10": [-0.1, 2.2, 3.7], "rev-vdW-DF2": [-2.2, 0.4, 2.2], "optB88-vdW": [-4.7, -1.6, 0.5], "spread": [4.6, 3.8, 3.2]}}, "log10_reverse_rate_constant_per_second": {"r²SCAN+rVV10": [7.0, 8.2, 9.0], "rev-vdW-DF2": [7.6, 8.6, 9.3], "optB88-vdW": [7.7, 8.7, 9.4], "spread": [0.7, 0.5, 0.4]}, "log10_chance_that_a_colliding_molecule_reacts_before_it_leaves": {"r²SCAN+rVV10": [-10.7, -9.8, -9.2], "rev-vdW-DF2": [-14.2, -12.6, -11.5], "optB88-vdW": [-14.1, -12.6, -11.5], "spread": [3.5, 2.8, 2.3]}, "log10_rate_per_site_per_second_if_it_were_the_only_reaction": {"r²SCAN+rVV10": [-6.5, -5.6, -5.0], "rev-vdW-DF2": [-10.0, -8.5, -7.4], "optB88-vdW": [-9.9, -8.4, -7.4], "spread": [3.5, 2.9, 2.4]}}]}}, "run_times": ["annealing of the layer with the learned potential PET-MAD and D3(BJ), 2 runs (148 to 160 atoms): 511 to 815 s each on 16 vCPUs (AMD EPYC, Intel Xeon).", "search for the precursor's poses on the layer with the learned potential PET-MAD and D3(BJ), 2 runs (165 to 177 atoms): 872 to 1,053 s each on 16 vCPUs (AMD EPYC).", "search for the precursor's reaction in the layer with the learned potential PET-MAD and D3(BJ), 4 runs (165 to 177 atoms): 2,892 to 5,933 s each on 16 vCPUs (AMD EPYC).", "r²SCAN+rVV10 relaxation of a molecule in the DFT code, with the learned potential PET-MAD choosing the steps (17 atoms): 42 s on 8 vCPUs (AMD EPYC).", "r²SCAN+rVV10 single point of a molecule in the DFT code, with a search for lower electronic states (17 atoms): 45 s on 8 vCPUs (AMD EPYC).", "r²SCAN+rVV10 relaxation, with the learned potential PET-MAD choosing the steps, 19 runs (148 to 177 atoms): 78 to 1,666 s each on 16 vCPUs (AMD EPYC, Intel Xeon).", "anneals by molecular dynamics, and relaxations with a learned potential, and not DFT, 8 runs (165 to 177 atoms): 148 to 238 s each on one shared H100.", "r²SCAN+rVV10 single point, with a search for lower electronic states, 17 runs (148 to 177 atoms): 1,625 to 6,656 s each on 16 vCPUs (AMD EPYC, Intel Xeon).", "r²SCAN+rVV10 held relaxation, with the learned potential PET-MAD choosing the steps, 3 runs (165 to 177 atoms): 243 to 1,279 s each on 16 vCPUs (AMD EPYC, Intel Xeon).", "r²SCAN+rVV10 search for a saddle in the DFT code, with the learned potential PET-MAD choosing the steps, 6 runs (165 to 177 atoms): 349 to 802 s each on 16 vCPUs (AMD EPYC).", "rev-vdW-DF2 single point, with a search for lower electronic states, 17 runs (148 to 177 atoms): 820 to 3,112 s each on 16 vCPUs (AMD EPYC, Intel Xeon).", "optB88-vdW single point, with a search for lower electronic states, 17 runs (148 to 177 atoms): 736 to 2,828 s each on 16 vCPUs (AMD EPYC, Intel Xeon).", "rev-vdW-DF2 single point of a molecule in the DFT code, with a search for lower electronic states (17 atoms): 36 s on 8 vCPUs (AMD EPYC).", "optB88-vdW single point of a molecule in the DFT code, with a search for lower electronic states (17 atoms): 38 s on 8 vCPUs (AMD EPYC)."]}